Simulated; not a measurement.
{"formula": "HfZrSe6", "space_group": "Pm", "property": "band gap", "method": {"name": "HSE06, without phonons or spin–orbit coupling, but for the values that name the coupling", "program": "dft"}, "notes": ["HSE06's band edges were sought on its k-mesh, at points where the ground state's bands lie at or near their edges, and where its own levels pointed to a narrower gap. So a place that symmetry doesn't fix is usually taken from those bands, and is only rough.", "The change that spin–orbit coupling makes to the gap is from HSE06 made self-consistent with it.", "In our tests on 16 gaps under 4 eV, HSE06 with the coupling was 0.2 eV narrower than measured on average, and it can be 1 eV narrower in an ionic crystal.", "Coordinates of k are in the reciprocal axes of the conventional cell."], "values": {"band_gap_eV": 0.99, "gap_type": "indirect", "valence_top_at": "near k = (0.11, 0, 0.02)", "conduction_bottom_at": "zone-boundary point k = (0.5, 0, 0)", "least_direct_gap_eV": 1.32, "least_direct_gap_at": "zone-boundary point k = (0.5, 0, 0)", "band_gap_with_spin_orbit_eV": 0.88, "least_direct_gap_with_spin_orbit_eV": 1.26}, "structure": {"cell": {"a": 5.421, "b": 3.744, "c": 9.48, "beta": 97.62}, "sites": [["Hf", "1a", 0, 0, 0], ["Zr", "1b", 0.4282, 0.5, 0.687], ["Se", "1a", 0.1682, 0, 0.5161], ["Se", "1a", 0.4775, 0, 0.8987], ["Se", "1a", 0.6003, 0, 0.5107], ["Se", "1b", 0.26, 0.5, 0.1687], ["Se", "1b", 0.8263, 0.5, 0.174], ["Se", "1b", 0.9518, 0.5, 0.7913]], "relaxed_in": "r²SCAN+rVV10", "starting_structure": "a calculated one from the Open Quantum Materials Database"}, "ground_state": {"method": "r²SCAN+rVV10", "program": "dft", "energy_above_hull_meV_per_atom": 0, "band_gap_eV": 0.56, "band_gap_with_spin_orbit_eV": 0.48, "magnetic_order": "none"}, "notes_on_the_results": {"on_the_method": {"known_error": "In our tests on 27 semiconductors to which it gave under 1 eV, HSE06 missed the measured gap by 0.2 eV on average."}}, "run_times": {"this_property": ["HSE06 single point with band energies, 2 runs (8 atoms): 28 s (18 k-points, bands at 2 k-points) and 55 s (80 k-points, bands at 6 k-points) on 16 vCPUs (AMD EPYC).", "HSE06+SOC single point with band energies (8 atoms, 18 k-points, bands at 2 k-points): 2.0 min on 16 vCPUs (AMD EPYC).", "Together these used 55 vCPU-minutes."]}}